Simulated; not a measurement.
{"formula": "Bi2SnF8", "space_group": "C2/m", "property": "band gap", "method": {"name": "HSE06, without phonons or spin–orbit coupling, but for the values that name the coupling", "program": "dft", "known_error": "In our tests on 56 compounds of Tl, Pb or Bi, HSE06 without spin–orbit coupling missed the measured gap by 0.5 eV on average, and was usually too wide."}, "notes": ["HSE06's band edges were sought on its k-mesh, at points where the ground state's bands lie at or near their edges, and where its own levels pointed to a narrower gap. So a place that symmetry doesn't fix is usually taken from those bands, and is only rough.", "The change that spin–orbit coupling makes to the gap is from HSE06 made self-consistent with it.", "In our tests on 16 gaps under 4 eV, HSE06 with the coupling was 0.2 eV narrower than measured on average, and it can be 1 eV narrower in an ionic crystal.", "Coordinates of k are in the reciprocal axes of the conventional cell."], "structure": {"cell": {"a": 7.122, "b": 10.517, "c": 4.349, "beta": 103.3}, "sites": [["Bi", "4g", 0, 0.3192, 0], ["Sn", "2c", 0, 0, 0.5], ["F", "4h", 0, 0.2386, 0.5], ["F", "4i", 0.359, 0, 0.6867], ["F", "8j", 0.1873, 0.1364, 0.0811]], "relaxed_in": "r²SCAN", "starting_structure": "a calculated one from the Alexandria database"}, "values": {"band_gap_eV": 5.3, "gap_type": "indirect", "valence_top_at": "Γ", "conduction_bottom_at": "near k = (0.51, 0, −0.45)", "least_direct_gap_eV": 5.66, "least_direct_gap_at": "near k = (0.5, 0.06, −0.43)", "band_gap_with_spin_orbit_eV": 4.63, "least_direct_gap_with_spin_orbit_eV": 5.0}, "ground_state": {"method": "r²SCAN", "program": "dft", "energy_above_hull_meV_per_atom": 73, "band_gap_eV": 4.46, "band_gap_with_spin_orbit_eV": 3.83, "magnetic_order": "none"}, "run_times": {"this_property": ["HSE06 single point with band energies, 2 runs (11 atoms): 10 s (24 k-points, bands at 2 k-points) and 23 s (36 k-points, bands at 6 k-points) on 16 vCPUs (AMD EPYC).", "HSE06+SOC single point with band energies (11 atoms, 24 k-points, bands at 2 k-points): 63 s on 16 vCPUs (AMD EPYC).", "Together these used 26 vCPU-minutes."]}}